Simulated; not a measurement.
{"formula": "TiCoSb", "space_group": "F-43m", "property": "phonon spectrum", "method": {"name": "harmonic phonons by finite displacements in r²SCAN", "program": "The DFT code for the forces and phonopy 4.13 for the interpolation, with our own scripts for the force constants and sums", "known_error": "In our tests of r²SCAN on insulators without moments, the highest optical frequency at Γ, without any longitudinal shift, was typically 1.3% from the measured one (91 crystals) and the entropy at 298 K 1.2% (62), with nine in ten within about 6 and 4%, but one soft polar mode was 30% too low."}, "notes": ["The force constants are from frozen waves at 8 distinct wavevectors, on a superlattice that is at least 16 Å across.", "The LO–TO splitting is from Born charges and ε∞ found by perturbation theory with r²SCAN.", "The optical frequencies at Γ are without the shift of the longitudinal modes.", "The sums over the modes are given whether or not the crystal survives to each temperature, and leave out anharmonicity and thermal expansion.", "An instability between the calculated wavevectors could be missed, as could a weak one to a uniform strain.", "The Debye temperature is that of a Debye spectrum with the same mean frequency, and can lie far from the usual one, which rests on the sound waves.", "The dispersion's lines are in the reciprocal axes of the conventional cell, and run from Γ up to the wave that doubles the primitive cell. A point with * is interpolated, which is least sure for the lowest branches, and can make a real mode imaginary. At ζ = 0 the longitudinal modes have their shift for that direction.", "The values leave out spin–orbit coupling.", "The remaining notes are on the crystal's structure and ground state.", "The gap in r²SCAN is typically 20 to 30% too narrow, by our tests."], "values": {"has_imaginary_modes": false, "highest_frequency_cm-1": 329, "optical_frequencies_at_gamma_cm-1": [237, 237, 237, 261, 261, 261], "highest_longitudinal_frequency_at_gamma_cm-1": 329, "frequencies_at_zone_boundary_cm-1": {"X": [111, 111, 124, 230, 230, 270, 270, 277, 287], "L": [130, 130, 184, 220, 220, 242, 250, 250, 299]}, "dispersion_cm-1": {"(ζ, 0, 0)": {"ζ = 0": [0, 0, 0, 237, 237, 237, 261, 261, 329], "ζ = 1/4*": [43, 43, 86, 226, 239, 239, 261, 261, 326], "ζ = 1/2": [79, 79, 153, 206, 240, 240, 262, 262, 320], "ζ = 3/4*": [103, 103, 141, 234, 234, 241, 267, 267, 307], "ζ = 1": [111, 111, 124, 230, 230, 270, 270, 277, 287]}, "(ζ, ζ, 0)": {"ζ = 0": [0, 0, 0, 237, 237, 237, 261, 261, 329], "ζ = 1/4*": [63, 73, 111, 229, 231, 241, 257, 261, 322], "ζ = 1/2": [109, 128, 167, 213, 216, 253, 253, 267, 302], "ζ = 3/4*": [121, 125, 142, 224, 231, 256, 259, 277, 290], "ζ = 1": [111, 111, 124, 230, 230, 270, 270, 277, 287]}, "(ζ, ζ, ζ)": {"ζ = 0": [0, 0, 0, 237, 237, 237, 261, 261, 329], "ζ = 1/8*": [43, 43, 71, 236, 236, 237, 260, 260, 326], "ζ = 1/4": [83, 83, 132, 232, 232, 236, 256, 256, 320], "ζ = 3/8*": [116, 116, 172, 225, 225, 237, 252, 252, 308], "ζ = 1/2": [130, 130, 184, 220, 220, 242, 250, 250, 299]}}, "density_of_states": {"bin_width_cm-1": 20, "percent_of_modes": [0, 0, 1, 1, 3, 9, 11, 6, 3, 0, 7, 17, 18, 13, 5, 5, 1]}, "mean_frequency_cm-1": 211, "mean_frequency_by_element_cm-1": {"Ti": 238, "Co": 230, "Sb": 164}, "debye_temperature_of_the_mean_frequency_K": 404, "widest_gap_cm-1": 22, "branch_groups": [{"branches": 3, "range_cm-1": [0, 184], "kinetic_energy_percent": {"Sb": 70, "Co": 16, "Ti": 13}}, {"branches": 5, "range_cm-1": [206, 280], "kinetic_energy_percent": {"Co": 43, "Ti": 42, "Sb": 16}}, {"branches": 1, "range_cm-1": [287, 329], "kinetic_energy_percent": {"Ti": 52, "Co": 37, "Sb": 11}}], "zero_point_energy_meV_per_atom": 39.2, "vibrational_free_energy_meV_per_atom": {"50 K": 39, "100 K": 37, "200 K": 23, "298 K": 0, "600 K": -114, "1000 K": -325}, "vibrational_entropy_J_per_K_mol_atoms": {"50 K": 1.5, "100 K": 7.0, "200 K": 18.7, "298 K": 27.3, "600 K": 43.9, "1000 K": 56.5}, "isochoric_heat_capacity_J_per_K_mol_atoms": {"50 K": 4.0, "100 K": 12.5, "200 K": 20.4, "298 K": 22.7, "600 K": 24.4, "1000 K": 24.7}, "isochoric_specific_heat_at_298_K_J_per_g_K": 0.299, "mean_on_site_force_constant_N_per_m": {"Ti": 169, "Co": 194, "Sb": 220}, "rms_displacement_along_one_axis_at_298_K_Å": {"Ti": 0.066, "Co": 0.063, "Sb": 0.061}, "rms_displacement_along_one_axis_at_0_K_Å": {"Ti": 0.04, "Co": 0.037, "Sb": 0.031}}, "measured": ["Measured: Debye temperature 416 K (polycrystal, from elastic constants, from speeds of sound).", "Measured: highest zone-centre phonon 264 cm⁻¹ (half-Heusler, 300 K, Raman spectroscopy)."], "structure": {"cell": {"a": 5.853}, "sites": [["Ti", "4a", 0, 0, 0], ["Co", "4c", 0.25, 0.25, 0.25], ["Sb", "4b", 0.5, 0.5, 0.5]], "relaxed_in": "r²SCAN", "starting_structure": "a calculated one from the Materials Project"}, "ground_state": {"method": "r²SCAN", "program": "dft", "energy_above_hull_meV_per_atom": 0, "magnetic_order": "none"}, "notes_on_the_results": {"notes": ["The zone's boundary is listed only where a wave doubles the cell. The softest mode there has 67% of its kinetic energy on Sb, 17% on Ti and 16% on Co, and moves the atoms mostly across the wavevector. Sb moves furthest."]}, "run_times": {"this_property": ["r²SCAN single point, 24 runs: from 7 s (3 atoms, 8×8×8 k-mesh) to 58 s (12 atoms, 128 k-points) on 4 vCPUs (AMD EPYC), summing to 16 min.", "r²SCAN DFPT permittivity and Born charges with their ground state (3 atoms, 7×7×7 k-mesh, further k-points of its own for the field's response): 6 s on 4 vCPUs (Intel Xeon 6975P-C).", "phonopy, phonon spectrum and thermal properties from given force constants (3 atoms): 2 s on 4 vCPUs (AMD EPYC).", "phonopy, phonon density of states from given force constants (3 atoms): 2 s on 4 vCPUs (AMD EPYC).", "phonopy, phonon dispersion from given force constants (3 atoms): 2 s on 4 vCPUs (AMD EPYC).", "Together these used 66 vCPU-minutes."]}}